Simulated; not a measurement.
{"formula": "WRh2Ir", "space_group": "Amm2", "property": "relaxed structure and formation energy", "method": {"name": "r²SCAN", "program": "dft", "known_error": "On alloys and other crystals with few anions or none in our tests, it missed measured formation enthalpies by 0.05 eV per atom and volumes by 1.5% on average. Its competing phases and elements may have used any of our builds. Put on one zero, their energies agreed within 0.13 meV per atom in nine of ten, but about one magnetic run in fifty ended in another state."}, "notes": ["A learned potential took the relaxation's first steps, and DFT finished it. No distortion of lower symmetry was looked for, except any that an order of spins or orbitals brings, so the crystal may be unstable against one.", "The values with spin–orbit coupling rest on a further run, with no atom moved. All the others leave it out.", "The hull is built from a list of measured and predicted phases of these elements, in the same method. Most of those were relaxed by a learned potential and then loosely by DFT, which in a few left the potential's cell as it was.", "In our tests the cohesive energies of 22 transition metals missed by 0.4 eV per atom on average, and a compound carries its elements' errors in proportion.", "The states at the Fermi level are averaged over about 0.1 eV.", "A label such as W1 counts that element's sites, in the structure's order.", "The formation energy is relative to bcc W, fcc Rh and fcc Ir."], "structure": {"cell": {"a": 4.36, "b": 5.487, "c": 9.479}, "sites": [["W", "2a", 0, 0, 0], ["W", "2b", 0.5, 0, 0.332], ["Rh", "2a", 0, 0, 0.5004], ["Rh", "2b", 0.5, 0, 0.8328], ["Rh", "4d", 0, 0.2495, 0.251], ["Ir", "4e", 0.5, 0.2487, 0.5829]], "relaxed_in": "r²SCAN", "before_relaxation": {"source": "a calculated one from the Open Quantum Materials Database", "space_group": "Amm2", "cell": {"a": 4.393, "b": 5.524, "c": 9.551}, "sites": [["W", "2a", 0, 0, 0], ["W", "2b", 0.5, 0, 0.3323], ["Rh", "2a", 0, 0, 0.4999], ["Rh", "2b", 0.5, 0, 0.8329], ["Rh", "4d", 0, 0.2493, 0.2507], ["Ir", "4e", 0.5, 0.2487, 0.5829]]}}, "values": {"formation_energy_eV_per_atom": -0.319, "energy_above_hull_meV_per_atom": 0, "cohesive_energy_eV_per_atom": 6.81, "band_gap_eV": 0.0, "states_at_fermi_level_per_eV_per_atom": 0.71, "unenhanced_sommerfeld_coefficient_mJ_per_K2_per_mol_of_atoms": 1.66, "density_g_per_cm3": 17.04, "volume_Å3_per_atom": 14.17, "magnetic_order": "none", "formation_energy_with_spin_orbit_eV_per_atom": -0.315, "band_gap_with_spin_orbit_eV": 0.0, "states_at_fermi_level_with_spin_orbit_per_eV_per_atom": 0.7, "dimensions_of_bonding": 3, "is_polar": true, "nearest_neighbours_Å": {"Rh–Ir": 2.69, "Rh–Rh": 2.69, "W–Rh": 2.69}, "neighbours": {"W1": "8 Rh at 2.70 to 2.75 Å and 4 Ir at 2.70 Å [anticuboctahedron]", "W2": "8 Rh (4 at 2.69, 2 at 2.70 and 2 at 2.74 Å) and 4 Ir (2 at 2.73 and 2 at 2.74 Å) [anticuboctahedron]", "Rh1": "4 Ir at 2.69 Å, 4 W (2 at 2.70 and 2 at 2.74 Å) and 4 Rh (2 at 2.73 and 2 at 2.75 Å) [anticuboctahedron]", "Rh2": "4 Rh at 2.69 Å, 4 W (2 at 2.70 and 2 at 2.74 Å) and 4 Ir (2 at 2.73 and 2 at 2.74 Å) [anticuboctahedron]", "Rh3": "4 W (2 at 2.69, 1 at 2.73 and 1 at 2.75 Å), 6 Rh at 2.69 to 2.75 Å and 2 Ir at 2.70 Å [anticuboctahedron]", "Ir": "6 Rh at 2.69 to 2.74 Å, 4 W (2 at 2.70, 1 at 2.73 and 1 at 2.74 Å) and 2 Ir at 2.73 and 2.76 Å [anticuboctahedron]"}, "shortest_distances_of_other_pairs_Å": {"W–W": 3.83}, "lowest_mixture_of_other_formulas": [{"formula": "W2Rh3Ir3", "space_group": "Amm2", "share_of_atoms": 0.5, "formation_energy_eV_per_atom": -0.338, "structure_is_from": "OQMD"}, {"formula": "W2Rh5Ir", "space_group": "Amm2", "share_of_atoms": 0.5, "formation_energy_eV_per_atom": -0.3, "structure_is_from": "OQMD"}], "energy_above_that_mixture_meV_per_atom": 0}, "notes_on_the_results": {"notes": ["Another structure of this formula, one from OQMD in space group Ama2, lies 1 meV per atom below the crystal, which counts as a tie, and has nearly the same volume.", "No lower state came from starting with parallel or opposed spins."]}, "run_times": {"relaxation_and_ground_state": ["The learned potential PET-MAD, first guess at the structure, which DFT may not use (8 atoms): 19 s on 4 vCPUs (AMD EPYC).", "r²SCAN single point, 11 runs (8 atoms): from 15 s (288 k-points, spin-polarised, light settings) to 36 s (864 k-points) on 4 vCPUs, summing to 4.1 min.", "r²SCAN single point (16 atoms, 144 k-points, spin-polarised, light settings): 15 s on 16 vCPUs (AMD EPYC).", "r²SCAN relaxation (8 atoms, 320 k-points, 5 steps): 14 s on 16 vCPUs (Intel Xeon).", "r²SCAN single point with band energies (8 atoms, 441 k-points, bands at 317 k-points): 13 s on 16 vCPUs (AMD EPYC).", "r²SCAN single point with density of states (8 atoms, 189 k-points, 1,512-point k-mesh for the density of states): 26 s on 4 vCPUs (AMD EPYC).", "r²SCAN+SOC single point with density of states (8 atoms, 189 k-points, 1,512-point k-mesh for the density of states): 55 s on 16 vCPUs (Intel Xeon).", "Together these used 45 vCPU-minutes."]}}